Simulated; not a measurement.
{"formula": "Sr2Cr2OSe2F2", "space_group": "I4/mmm", "property": "band gap", "method": {"name": "HSE06, without phonons or spin–orbit coupling", "program": "dft", "known_error": "In our tests on 44 magnetic insulators of 3d metals, HSE06 missed the measured gap, mostly an edge of absorption, by 0.7 eV on average, and was usually too wide."}, "notes": ["HSE06 can hold up moments and open a false gap in a compound that is really a metal, as many with one d electron or a mixed valence are.", "Coordinates of k are in the reciprocal axes of the conventional cell.", "The remaining notes are on the crystal's structure and ground state.", "r²SCAN can choose the wrong magnetic order, or give one to a crystal that really has none.", "r²SCAN puts the magnetic metals Cr, Fe and Co too low in energy beside many of their compounds, so this crystal's energy above the hull may be too high."], "structure": {"cell": {"a": 4.075, "c": 18.973}, "sites": [["Sr", "4e", 0, 0, 0.1755], ["Cr", "4c", 0, 0.5, 0], ["O", "2a", 0, 0, 0], ["Se", "4e", 0, 0, 0.4026], ["F", "4d", 0, 0.5, 0.25]], "relaxed_in": "r²SCAN", "starting_structure": "a guess, made by putting other elements into a known structure and scaling its cell"}, "values": {"band_gap_eV": 1.74, "gap_type": "direct", "valence_top_at": "zone-boundary point k = (0, 0, 1)", "conduction_bottom_at": "zone-boundary point k = (0, 0, 1)", "least_direct_gap_eV": 1.74}, "ground_state": {"method": "r²SCAN", "program": "dft", "energy_above_hull_meV_per_atom": 56, "band_gap_eV": 0.14, "magnetic_order": "antiferromagnetic"}, "run_times": {"this_property": ["HSE06 single point with band energies (9 atoms, 75 k-points, bands at 6 k-points, spin-polarised): 42 s on 16 vCPUs (AMD EPYC)."]}}